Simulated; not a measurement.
{"formula": "LaRhAg", "space_group": "Cmcm", "property": "orbital make-up of the electronic states", "method": {"name": "r²SCAN, with Löwdin's projections of the states", "program": "our DFT code", "known_error": "In our tests on 61 crystals, our DFT code and VASP agreed within 0.05 eV on a centre and 1 point on a share nine times in ten, but another choice of orbitals often changes a share by 10 to 60% of itself, and typically moves a centre by 0.1 eV, or by 0.3 for an early metal's d and 0.7 for a metal's p."}, "notes": ["Our DFT code projects the states on free atoms' orbitals, made orthogonal by Löwdin's method, and our own script averages over energy, so counts and shares are approximate.", "A shell's centre is the mean energy of the middle 80% of its filled states, over all its element's atoms, and its marks are the means around their 10% and 90% points. Its count includes its share of the bonds, so a formally empty shell has one too.", "Energies are from the Fermi level, and states are counted down to −12 eV, or −17 for La 5d. A shell may have gaps between its marks, so its centre is a mean and needn't be a level. Weight in a distant band can pull a mark far out, and the centre too.", "Densities of states are of both spins, and are converged to about 5%, except beside narrow peaks and in dips. Those at the Fermi level are averaged over about 0.1 eV, so beside a steep edge they take in its tail.", "The rest of the states lies in shells that aren't named, such as most elements' outer s, or in no orbital, as between the atoms. Most metals' empty p shells aren't projected on, so their neighbours' counts and shares take in part of that weight.", "The d shell of La is wide enough to take in part of the neighbours' states, so its weight in the filled states and at the Fermi level can be too high.", "The f shell of La is empty in the free atom, so its count is mixed in from other states, and its weight in the filled states and at the Fermi level depends much on the projection."], "structure": {"cell": {"a": 3.845, "b": 17.744, "c": 3.929}, "sites": [["La", "4c", 0, 0.099, 0.25], ["Rh", "4c", 0, 0.4462, 0.25], ["Ag", "4c", 0, 0.2842, 0.25]], "relaxed_in": "r²SCAN", "starting_structure": "a calculated one from the Alexandria database"}, "values": {"filled_shells": {"La 5d": {"electrons_per_atom": 2.2, "centre_eV": -2.31, "lower_mark_eV": -4.4, "upper_mark_eV": -0.4}, "La 4f": {"electrons_per_atom": 0.2, "centre_eV": -1.83, "lower_mark_eV": -3.6, "upper_mark_eV": -0.4}, "Rh 4d": {"electrons_per_atom": 8.4, "centre_eV": -2.19, "lower_mark_eV": -3.4, "upper_mark_eV": -0.9}, "Ag 4d": {"electrons_per_atom": 9.8, "centre_eV": -4.5, "lower_mark_eV": -5.1, "upper_mark_eV": -3.5}}, "states_at_the_fermi_level_per_eV_per_atom": 0.52, "mean_states_per_eV_per_atom_in_ranges_from_the_fermi_level": {"−1.5 to 0 eV": 0.86, "−0.3 to 0 eV": 0.55, "0 to 0.3 eV": 0.48, "0 to 1.5 eV": 0.51}, "shares_at_the_fermi_level_percent": {"La 5d": 37, "Rh 4d": 25, "La 4f": 4, "Ag 4d": 2, "the rest": 32}, "states_at_the_fermi_level_per_eV_per_atom_of_its_element": {"La 5d": 0.58, "La 4f": 0.059, "Rh 4d": 0.4, "Ag 4d": 0.028}}, "ground_state": {"method": "r²SCAN", "program": "our DFT code", "energy_above_hull_meV_per_atom": 57, "magnetic_order": "none"}, "notes_on_the_results": {"notes": ["Within 1.5 eV of the Fermi level the density of states, per eV and atom and averaged over about 0.1 eV, is highest (1.71) at the lower end of that range. Within 1.5 eV of the Fermi level it is lowest (0.32) at +0.35 eV."]}, "run_times": {"this_property": ["Our DFT code, r²SCAN single point with density of states (6 atoms, 900 k-points, 5,508-point k-mesh for the density of states): 37 s on 16 vCPUs (AMD EPYC)."]}}